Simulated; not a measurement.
{"formula": "Rb2HgSiTe4", "space_group": "I-42m", "property": "band gap", "method": {"name": "HSE06, without phonons or spin–orbit coupling, but for the values that name the coupling", "program": "dft", "known_error": "In our tests on 150 semiconductors to which it gave 1 to 4 eV, HSE06 missed the measured gap by 0.3 eV on average, and was up to about 1 eV too narrow in ionic ones."}, "notes": ["The change that spin–orbit coupling makes to the gap is from HSE06 made self-consistent with it.", "In our tests on 16 gaps under 4 eV, HSE06 with the coupling was 0.2 eV narrower than measured on average, and it can be 1 eV narrower in an ionic crystal.", "Coordinates of k are in the reciprocal axes of the conventional cell."], "structure": {"cell": {"a": 8.724, "c": 7.272}, "sites": [["Rb", "4c", 0, 0.5, 0], ["Hg", "2a", 0, 0, 0], ["Si", "2b", 0, 0, 0.5], ["Te", "8i", 0.1623, 0.1623, 0.2833]], "relaxed_in": "r²SCAN+rVV10", "starting_structure": "a calculated one, made by putting other elements into a structure from the Materials Project or the Crystallography Open Database and relaxing it with the learned potential PET-OMat"}, "values": {"band_gap_eV": 1.55, "gap_type": "indirect", "valence_top_at": "Γ", "conduction_bottom_at": "zone-boundary point k = (1, 0, 0)", "least_direct_gap_eV": 1.72, "least_direct_gap_at": "zone-boundary point k = (1, 0, 0)", "band_gap_with_spin_orbit_eV": 1.28, "least_direct_gap_with_spin_orbit_eV": 1.63}, "ground_state": {"method": "r²SCAN+rVV10", "program": "dft", "energy_above_hull_meV_per_atom": 0, "band_gap_eV": 1.1, "band_gap_with_spin_orbit_eV": 0.86, "magnetic_order": "none"}, "run_times": {"this_property": ["HSE06 single point with band energies, 2 runs (8 atoms): 8 s (3×3×3 k-mesh, bands at 1 k-point) and 20 s (63 k-points, bands at 6 k-points) on 16 vCPUs (AMD EPYC).", "HSE06+SOC single point with band energies (8 atoms, 3×3×3 k-mesh, bands at 1 k-point): 4.0 min on 16 vCPUs (Intel Xeon).", "Together these used 71 vCPU-minutes."]}}